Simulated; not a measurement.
{"formula": "LiTlNpF6", "space_group": "P-31c", "property": "magnetic ground state among collinear orders", "method": {"name": "r²SCAN", "program": "dft", "known_error": "On compounds of Ce, Yb and the actinides in our tests, it told rightly whether a magnet has a net moment or is an antiferromagnet in 29 of 41, and gave moments to 30 of 43 that have no magnetic order."}, "notes": ["The moments are spins alone, and a site's is that within a sphere whose radius is about 0.4 of its atom's shortest bond.", "The values with spin–orbit coupling rest on a further run, with no atom moved and the spins started along c. All the others leave it out. A small change in an actinide's spin doesn't show that the coupling matters little.", "A partly filled 5f shell has several states in r²SCAN, and a calculation can end in one that is up to 0.1 eV per atom above the lowest, with another gap and another ranking of the magnetic orders.", "The moments on neptunium are the spins alone, without the orbital moment, which opposes the spin and is usually as large or larger. The real moments on neptunium, and their order, may be quite different, or they may vanish.", "r²SCAN puts the filled 5f levels of neptunium too high and the empty ones too low, so the real gap may be much wider than r²SCAN's, as it was by 1.5 to 2 eV in our tests of three dioxides.", "With spin–orbit coupling a gap in r²SCAN is usually too narrow, so it needn't be nearer the real one than the gap without.", "The nearest spins form triangles, whose three spins can't all be opposed. So a non-collinear order, which this search leaves out, may be lower."], "caution": "Some of these results are doubtful; see the notes after them.", "values": {"magnetic_order": "antiferromagnetic", "kind_of_order_is_decided_in_this_method": true, "net_moment_μB_per_formula_unit": 0.0, "site_moments_μB": {"Np": [2.57, -2.57]}, "with_spin_orbit": {"sizes_of_spin_moments_μB": {"Np": 2.44}}, "without_it_on_the_same_k_points": {"sizes_of_spin_moments_μB": {"Np": 2.57}}, "list_of_orders_from_another_structure_or_filling": [{"order": "the ground state's order (spins opposed in 2/3 of the Np–Np pairs at 5.59 Å and half at 6.89 Å)", "energy_meV_per_magnetic_atom": -765}, {"order": "spins opposed in 2/3 of the Np–Np pairs at 5.59 Å and 2/3 at 6.89 Å", "energy_meV_per_magnetic_atom": -765}, {"order": "spins opposed in 2/3 of the Np–Np pairs at 5.59 Å and 1/3 at 6.89 Å", "energy_meV_per_magnetic_atom": -765}, {"order": "spins opposed in none of the Np–Np pairs at 5.59 Å and all at 6.89 Å", "energy_meV_per_magnetic_atom": -382}, {"order": "parallel spins", "energy_meV_per_magnetic_atom": 0}]}, "structure": {"cell": {"a": 5.611, "c": 12.066}, "sites": [["Li", "2c", "1/3", "2/3", 0.25], ["Tl", "2b", 0, 0, 0], ["Np", "2d", "2/3", "1/3", 0.25], ["F", "12i", 0.0152, 0.3802, 0.1543]], "relaxed_in": "r²SCAN", "starting_structure": "a calculated one from the Alexandria database"}, "ground_state": {"method": "r²SCAN", "program": "dft", "energy_above_hull_meV_per_atom": 82}, "notes_on_the_results": {"notes": ["By their coarse meshes of k-points, the list's energies can be several meV off.", "Spins are opposed in 2/3 of the Np–Np pairs at 5.61 Å and in half at 6.85 Å.", "This is the lowest state found from nine collinear starts. The list's distances and energies, per Np, are from rougher runs with fewer k-points, on the structure to which parallel spins first relaxed. With the full k-points, this state lies 9.2 meV per Np below parallel spins. The list leaves out further states, from +0.4 up. In the list, the states at −382 and 0 are metals.", "The starting structure's symmetry leaves electrons in a partly filled degenerate level, which this order's lower symmetry splits. Parallel spins weren't found with the same distortion, so the small difference between the two may hold more than a coupling of the spins.", "Spin–orbit coupling, which the search of orders leaves out, splits an f shell's levels by itself, so the real crystal may gain nothing by distorting.", "The list is from before parallel spins gained 762 meV per Np, so its differences hold much of that gain, and aren't couplings of the spins.", "The ground state's band edges weren't searched for again with spin–orbit coupling, so its gap with that may be too wide."]}}